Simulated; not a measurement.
{"material": "amorphous Ge₃₆As₂₈Te₂₆S₁₀", "family": "selector and phase-change alloys", "design": {"base": "Ge", "second": "S", "second_percent": 10, "third": "Te", "third_percent": 26, "fourth": "As", "fourth_percent": 28}, "nominal_atomic_percent": {"As": 28.0, "Ge": 36.0, "S": 10.0, "Te": 26.0}, "method": "One cell of this glass, which learned potentials quenched from the melt and DFT then relaxed. One cell's values scatter about the glass's. The melts were cooled under a load, which was chosen to bring six trial glasses near their measured densities. So fast a quench leaves more disorder than a real glass has, and the composition may really crystallise or unmix. VASP then calculated the cells in r²SCAN+rVV10 at one k-point, without spin. A learned potential proposes how the ions follow a strain or a field, and directions in which it slides are pinned. That can leave one cell's modulus a fifth too high. The moduli are Voigt's averages, an upper bound. Neighbours are counted within 0.4 Å of the sum of their covalent radii but not across four-membered rings, and their means are over the atoms. The mean bond length averages each kind of bond's median. The formation energy is from the elements' crystals and molecules, with no correction. The electrons' responses are plain r²SCAN's. The spectrum is of independent electrons on a finer mesh, with the empty bands raised by HSE06's shift. Tauc's line is fitted where α is 100,000 to 400,000 per cm. The index is at 1550 nm, from that spectrum alone. The index leaves out the defects' absorption, below the Tauc gap or under 0.25 eV in r²SCAN. A nearly gapless cell's index can be a fifth from the others'.", "check_against_measurements": {"summary": "Against measurements on chalcogenide films and glasses, this method's mean error, and its root-mean-square error in a change, were: density 3% low and 4% (32 cases, and 1 with no value); Young's modulus 14% low and 20% (32 cases); index 7% high and 11% (18 cases); dielectric constant κ 4% high and 24% (8 cases, and 2 with no value); Tauc gap 22% low and 29% (27 cases). Over amorphous materials of all sorts, they were 1% high and 2% for 50 bond lengths, and 1% high and 13% for 53 coordination numbers. Between like materials the Tauc gap did no better than predicting no change. There were too few cases to judge dielectric constant κ. No formation energy or thermal conductivity was compared.", "properties": {"density": {"bar": "met", "least_change_taken_as_resolved": "10%"}, "Young's modulus": {"bar": "missed, with an error in a change of 20%, against a bar of 13% and 44% for predicting no change", "least_change_taken_as_resolved": "22%"}, "refractive index": {"bar": "missed, with an error in a change of 11%, against a bar of 3.5% and 22% for predicting no change", "least_change_taken_as_resolved": "13%"}, "mean bond length": {"bar": "missed, with an error in a change of 2.7% among films, against a bar of 2% and 22% for predicting no change", "least_change_taken_as_resolved": "4%"}, "mean coordination number": {"bar": "missed, with an error in a change of 13% (15% among films), against a bar of 10% and 69% for predicting no change", "least_change_taken_as_resolved": "17%"}}, "failed": {"Tauc gap, between like materials": "an error in a change of 29%, against a bar of 9% and 24% for predicting no change"}}, "atoms_in_the_cell": {"As": 28, "Ge": 36, "S": 10, "Te": 26}, "density_g_per_cm3": 5.068, "youngs_modulus_gpa": 34.821, "mean_coordination": 2.98, "mean_bond_length_angstrom": 2.541, "formation_energy_ev_per_atom": 0.037, "bulk_modulus_gpa": 24.648, "shear_modulus_gpa": 13.768, "failures": [], "structure_from_the_learned_potential": {"cubic_cell_side_angstrom": 14.003, "positions_angstrom": {"As": [[9.869, 9.476, 0.898], [9.758, 11.084, 6.055], [7.538, 6.872, 1.641], [4.985, 0.695, 4.354], [1.103, 12.499, 10.625], [9.403, 1.73, 4.829], [3.816, 8.035, 5.481], [6.12, 8.156, 8.774], [1.563, 2.928, 2.35], [2.539, 2.242, 5.911], [2.334, 5.919, 11.624], [3.296, 6.183, 1.544], [6.108, 11.671, 10.093], [13.602, 11.978, 7.514], [2.163, 7.889, 9.958], [3.167, 3.865, 0.705], [4.359, 4.973, 10.604], [1.828, 3.438, 7.934], [6.788, 0.136, 13.044], [3.263, 6.05, 6.787], [5.423, 9.383, 10.834], [11.461, 5.191, 7.388], [13.547, 10.498, 1.723], [9.353, 6.394, 7.02], [2.087, 4.21, 4.409], [7.501, 8.38, 11.738], [1.343, 13.512, 8.378], [5.015, 2.599, 5.964]], "Ge": [[5.019, 9.55, 7.058], [12.636, 5.78, 9.601], [12.333, 0.49, 1.611], [13.783, 4.491, 1.63], [0.93, 6.685, 1.709], [12.096, 1.659, 13.39], [3.39, 2.854, 9.75], [9.859, 7.912, 8.928], [13.173, 9.568, 11.351], [5.963, 11.165, 5.332], [0.176, 1.711, 8.354], [8.196, 4.876, 10.64], [5.837, 13.215, 1.339], [2.676, 13.938, 11.816], [8.293, 10.253, 13.109], [13.062, 13.237, 5.502], [7.782, 12.287, 11.796], [7.765, 9.288, 2.215], [8.628, 1.972, 8.707], [3.724, 7.132, 13.329], [4.571, 4.26, 4.211], [13.932, 9.443, 4.103], [9.582, 1.279, 12.895], [6.283, 7.136, 13.474], [4.129, 6.758, 8.945], [12.389, 11.685, 13.107], [5.07, 13.602, 11.313], [1.239, 10.403, 6.362], [1.861, 11.254, 1.282], [2.516, 12.079, 5.012], [10.636, 2.076, 2.657], [13.046, 5.947, 5.383], [7.478, 0.219, 4.362], [10.735, 11.201, 9.388], [0.243, 8.585, 0.352], [11.031, 2.784, 7.949]], "S": [[4.282, 13.213, 6.013], [9.295, 2.897, 10.768], [9.545, 7.222, 0.614], [12.565, 2.597, 9.662], [8.79, 9.873, 9.041], [2.11, 2.095, 11.459], [7.871, 12.987, 2.567], [12.915, 7.777, 12.792], [10.924, 10.406, 11.658], [1.099, 7.474, 3.791]], "Te": [[12.79, 1.854, 6.051], [5.847, 6.574, 4.661], [0.974, 6.954, 7.704], [6.788, 4.615, 12.863], [12.41, 8.506, 8.85], [9.081, 3.123, 0.862], [5.363, 1.219, 9.253], [2.198, 13.741, 0.383], [6.032, 10.56, 0.587], [11.682, 8.235, 4.842], [10.421, 12.914, 0.503], [3.708, 10.767, 3.1], [5.411, 3.254, 1.941], [2.486, 9.559, 13.198], [9.516, 13.472, 10.29], [12.914, 13.749, 11.455], [3.075, 10.608, 8.447], [0.875, 13.595, 3.649], [13.229, 4.007, 13.137], [7.586, 4.64, 8.0], [8.206, 4.04, 4.846], [8.099, 9.268, 4.825], [10.254, 6.47, 11.086], [11.011, 12.368, 4.151], [7.733, 12.77, 6.643], [11.661, 4.6, 3.188]]}}, "structure_relaxed_by_dft": {"cubic_cell_side_angstrom": 13.987, "positions_angstrom": {"As": [[9.733, 9.357, 0.944], [9.847, 11.271, 6.507], [7.417, 6.716, 1.559], [5.004, 0.739, 4.514], [1.21, 12.339, 10.661], [9.359, 1.789, 4.956], [3.755, 7.987, 5.416], [6.16, 8.096, 8.776], [1.24, 2.983, 2.363], [2.455, 2.302, 5.834], [2.355, 5.804, 11.586], [3.088, 6.096, 1.482], [6.142, 11.616, 10.034], [13.689, 11.992, 7.49], [2.188, 7.827, 10.007], [2.817, 3.792, 0.612], [4.428, 4.889, 10.56], [1.807, 3.453, 7.912], [6.857, 0.08, 13.004], [3.294, 5.996, 6.769], [5.408, 9.359, 10.81], [11.469, 5.167, 7.348], [13.368, 10.667, 1.173], [9.419, 6.399, 6.906], [1.958, 4.281, 4.373], [7.446, 8.291, 11.735], [1.389, 13.495, 8.485], [4.922, 2.775, 5.913]], "Ge": [[4.997, 9.379, 7.054], [12.66, 5.815, 9.541], [12.273, 0.484, 1.83], [13.542, 4.64, 1.669], [0.76, 6.816, 1.691], [12.11, 1.611, 13.546], [3.423, 2.829, 9.656], [9.851, 7.905, 8.901], [13.248, 9.531, 11.16], [6.183, 10.874, 5.484], [0.17, 1.718, 8.432], [8.151, 4.888, 10.512], [5.874, 13.217, 1.4], [2.751, 13.893, 11.799], [8.294, 10.179, 13.064], [13.146, 13.237, 5.466], [7.867, 12.227, 11.705], [7.549, 9.147, 2.139], [8.591, 1.945, 8.638], [3.644, 7.083, 13.3], [4.439, 4.308, 4.026], [13.767, 9.543, 4.135], [9.52, 1.321, 12.957], [6.166, 7.009, 13.414], [4.148, 6.708, 8.942], [12.189, 11.81, 13.216], [5.146, 13.581, 11.256], [1.301, 10.455, 6.279], [1.835, 11.308, 1.579], [2.732, 12.135, 5.078], [10.539, 2.101, 2.742], [13.054, 5.831, 5.37], [7.494, 0.22, 4.51], [10.774, 11.281, 9.113], [0.266, 8.633, 0.119], [11.021, 2.739, 7.922]], "S": [[4.21, 13.435, 6.242], [9.24, 2.896, 10.69], [9.478, 7.131, 0.564], [12.491, 2.576, 9.709], [8.822, 9.896, 9.147], [2.107, 2.048, 11.331], [7.874, 12.913, 2.755], [13.152, 7.612, 12.483], [11.11, 10.395, 11.812], [1.083, 7.664, 3.741]], "Te": [[12.9, 1.879, 6.04], [5.76, 6.623, 4.363], [1.037, 6.968, 7.713], [6.837, 4.524, 12.801], [12.39, 8.573, 8.733], [8.922, 3.15, 0.991], [5.432, 1.219, 9.183], [2.733, 13.62, 0.411], [6.01, 10.606, 0.437], [11.659, 8.157, 5.024], [10.289, 12.934, 0.635], [4.398, 10.946, 3.463], [5.111, 3.142, 1.763], [2.576, 9.523, 13.206], [9.636, 13.496, 10.261], [13.066, 13.765, 11.629], [3.096, 10.614, 8.359], [1.01, 13.458, 3.552], [13.05, 4.019, 13.165], [7.582, 4.603, 7.749], [7.966, 3.973, 4.702], [8.166, 9.374, 4.688], [10.27, 6.444, 11.041], [10.996, 12.327, 4.38], [7.712, 12.751, 6.81], [11.446, 4.69, 3.267]]}}, "run_times": ["melt and quench on a learned NEP in LAMMPS, and an anneal on PET-MAD-S 1.6, 6 runs (100 atoms): 982 to 1,642 s each on 4 vCPUs (AMD EPYC, Intel Xeon).", "r²SCAN+rVV10 relaxation in VASP, 6 runs (100 atoms): 385 to 1,311 s each on 16 vCPUs (AMD EPYC).", "r²SCAN response to a field in VASP, 4 runs (100 atoms): 1,764 to 3,359 s each on 16 vCPUs (AMD EPYC, Intel Xeon).", "r²SCAN+rVV10 force constants in VASP, 3 runs (100 atoms): 474 to 574 s each on 16 vCPUs (AMD EPYC, Intel Xeon).", "r²SCAN+rVV10 elastic constants in VASP, 6 runs (100 atoms): 469 to 994 s each on 16 vCPUs (AMD EPYC).", "HSE06 levels in VASP, 4 runs (100 atoms): 164 to 187 s each on 16 vCPUs (AMD EPYC, Intel Xeon).", "r²SCAN optical spectrum in VASP, 4 runs (100 atoms): 328 to 698 s each on 16 vCPUs (AMD EPYC, Intel Xeon)."]}